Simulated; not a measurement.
{"formula": "SrNiRhGe2", "space_group": "I-4m2", "property": "relaxed structure and formation energy", "method": {"name": "r²SCAN", "program": "dft", "known_error": "On magnetic metals in our tests, it missed measured formation enthalpies by 0.08 eV per atom and volumes by 2% on average. Its competing phases and elements may have used any of our builds. Put on one zero, their energies agreed within 0.13 meV per atom in nine of ten, but about one magnetic run in fifty ended in another state."}, "notes": ["A learned potential took the relaxation's first steps, and DFT finished it. No distortion of lower symmetry was looked for, except any that an order of spins or orbitals brings, so the crystal may be unstable against one.", "The hull is built from a list of measured and predicted phases of these elements, in the same method. Most of those were relaxed by a learned potential and then loosely by DFT, which in a few left the potential's cell as it was.", "In our tests the cohesive energies of 22 transition metals missed by 0.4 eV per atom on average, and a compound carries its elements' errors in proportion.", "The states at the Fermi level are averaged over about 0.1 eV.", "The formation energy is relative to fcc Sr (ferromagnetic in r²SCAN, unlike the real metal; the moments lower that metal by about 8 meV per Sr atom), ferromagnetic fcc Ni, fcc Rh and diamond Ge.", "Our list of phases has no other structure of this formula, so none was compared."], "caution": "Some of these results are doubtful; see the notes after them.", "values": {"formation_energy_eV_per_atom": -0.639, "energy_above_hull_meV_per_atom": 47, "cohesive_energy_eV_per_atom": 4.57, "band_gap_eV": 0.0, "states_at_fermi_level_per_eV_per_atom": 0.52, "unenhanced_sommerfeld_coefficient_mJ_per_K2_per_mol_of_atoms": 1.22, "density_g_per_cm3": 7.08, "volume_Å3_per_atom": 18.51, "magnetic_order": "antiferromagnetic", "kind_of_order_is_decided_in_this_method": false, "net_moment_μB_per_formula_unit": 0.0, "dimensions_of_bonding": 3, "is_polar": false, "nearest_neighbours_Å": {"Ni–Ge": 2.42, "Rh–Ge": 2.42, "Sr–Ge": 3.27}, "neighbours": {"Sr": "8 Ge at 3.27 Å, 4 Ni at 3.40 Å and 4 Rh at 3.40 Å", "Ni": "4 Ge at 2.42 Å, 4 Rh at 2.93 Å and 4 Sr at 3.40 Å", "Rh": "4 Ge at 2.42 Å, 4 Ni at 2.93 Å and 4 Sr at 3.40 Å", "Ge": "2 Ni at 2.42 Å, 2 Rh at 2.42 Å, 1 Ge at 2.90 Å and 4 Sr at 3.27 Å"}, "lowest_mixture_of_other_formulas": [{"formula": "SrNi2Ge2", "space_group": "I4/mmm", "share_of_atoms": 0.5, "formation_energy_eV_per_atom": -0.521, "structure_is_from": "the Materials Project"}, {"formula": "SrRh2Ge2", "space_group": "I4/mmm", "share_of_atoms": 0.5, "formation_energy_eV_per_atom": -0.85, "structure_is_from": "the Materials Project"}], "energy_above_that_mixture_meV_per_atom": 47}, "structure": {"cell": {"a": 4.142, "c": 10.789}, "sites": [["Sr", "2a", 0, 0, 0], ["Ni", "2c", 0, 0.5, 0.25], ["Rh", "2d", 0, 0.5, 0.75], ["Ge", "4e", 0, 0, 0.3657]], "relaxed_in": "r²SCAN", "before_relaxation": {"source": "a calculated one from the Open Quantum Materials Database", "space_group": "I-4m2", "cell": {"a": 4.221, "c": 10.575}, "sites": [["Sr", "2a", 0, 0, 0], ["Ni", "2c", 0, 0.5, 0.25], ["Rh", "2d", 0, 0.5, 0.75], ["Ge", "4e", 0, 0, 0.3667]]}}, "notes_on_the_results": {"notes": ["The magnetic order is undecided, since the lowest states are too close to rank with confidence. DFT often gives a metal weak moments that the real one lacks, so this one's may not be real."]}, "run_times": {"relaxation_and_ground_state": ["The learned potential PET-OMat, first guess at the structure, which DFT may not use (5 atoms): 8 s on 4 vCPUs (Intel Xeon).", "r²SCAN single point, 13 runs: from 9 s (5 atoms, 400 k-points, light settings) to 34 s (10 atoms, 200 k-points, spin-polarised, light settings) on 4 vCPUs (AMD EPYC), summing to 4.2 min.", "r²SCAN single point, 4 runs (spin-polarised): from 11 s (10 atoms, 486 k-points) to 29 s (20 atoms, 108 k-points, light settings) on 16 vCPUs (AMD EPYC), summing to 73 s.", "r²SCAN relaxation (5 atoms, 400 k-points, spin-polarised, 5 steps): 25 s on 4 vCPUs (AMD EPYC).", "r²SCAN relaxation, 2 runs (spin-polarised): 17 s (5 atoms, 972 k-points, 5 steps) and 22 s (10 atoms, 486 k-points, 4 steps) on 16 vCPUs (AMD EPYC).", "r²SCAN single point with band energies (10 atoms, 486 k-points, bands at 126 k-points, spin-polarised): 27 s on 16 vCPUs (AMD EPYC).", "Together these used 56 vCPU-minutes."]}}